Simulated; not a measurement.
{"material": "A free film of monoclinic (P2₁/c) ZrO2 with (111) faces, 5 layers of cations thick, at its crystal's own lattice, with 1 × (O replaced by 2 F) on each face of the cell", "series": ["A free film of monoclinic (P2₁/c) ZrO2 with (111) faces, 5 layers of cations thick, at its crystal's own lattice, with both faces ended alike. What changes is the ending.", "A free film of a compound in the phase monoclinic (P2₁/c) with (111) faces, 5 layers of cations thick, at its crystal's own lattice, with 1 × (O replaced by 2 F) on each face of the cell. What changes is the compound.", "A free film of ZrO2 with faces that come from the fluorite cube's {111}, 5 layers of cations thick, at its crystal's own lattice, with 1 × (O replaced by 2 F) on each face of the cell. What changes is the phase and its face.", "A free film of monoclinic (P2₁/c) ZrO2 with (111) faces, 5 layers of cations thick, at its crystal's own lattice, with n × (O replaced by 2 F) on each face of the cell. What changes is the number n."], "method": "Plane-wave PAW DFT in VASP 6.6.1, with static nuclei and a 600 eV cutoff, on a neutral periodic film of Zr20O38F4 with 14 Å of vacuum and a dipole correction. It was cut from the crystal's r²SCAN+rVV10 structure (indexed on a cell of 5.130, 5.234 and 5.291 Å at 90.0°, 99.1° and 90.0°), with a face of 7.328 × 7.442 Å at 115.0°. Energies are on a 1×2 k-mesh that is shifted off Γ. Levels are on a 2×2 one with Γ, which can miss a band's edge, and so are HSE06's energies, as differences from r²SCAN+rVV10's. One-shot HSE06 is HSE06's energy and levels on r²SCAN+rVV10's orbitals, without self-consistency. There is no vibrational energy, substrate or electrode. The learned potential PET-MAD, with an electrostatic term of ours, relaxed 429 arrangements of a face on 1 cut of the crystal, with the inside held, and then 48 whole films. With its steps, r²SCAN+rVV10 relaxed 3 structures, and this is the lowest that keeps the phase. The others ended +0.13 and +0.22 eV from it. No larger cell was searched, and no other phase unless the film fell into it. Every atom was free, with no symmetry. The other functionals' values are single points on that structure and on its crystal's. By our own marks, a film keeps its phase if at most a twentieth of its middle layers' bonds break, as few are new, and as vectors they lie within 0.42 Å of the crystal's on average. A bond that moves by over 1.2 Å counts as broken.", "known_errors": ["We have no measured energy for this sort of ending.", "The crystals' ionisation energies in HSE06, one-shot or self-consistent, against 9 from photoemission on oxides and GaN: 7% off on average (our mark is 10%), and 3 are too large in size; the changes between them are 71% off (mark 50%), and 24 of 27 go the right way. This missed our marks.", "A search with twice the effort, from another seed, found a lower form, by over 0.02 J/m², in 3 of 34 films with an ending or moved ions that keep their phase. The largest gain was 0.09 J/m², or 8% of their mean surface energy.", "The records give the forms so found, but a film with no such start may have missed as much.", "In PBEsol, Quantum ESPRESSO's energies for each area differ from VASP's by 1.1% on average, in 82 of our bare films.", "On average over the 319 of our bare ZrO2 films that had both, one-shot HSE06 differs from self-consistent HSE06 by 0.2% in the energy for each area, +0.05 eV (+0.6%) in the ionisation energy and +0.12 eV (+2.4%) in the gap."], "thickness_at_the_crystal's_density_nm": 1.42, "r²SCAN+rVV10_phase": "Of the 56 bonds that its middle has as cut, it has broken 0, and it has made 0 new. As vectors they lie 0.02 Å from the crystal's. The coordination there is 6.7. So it keeps its phase.", "energies": {"about": "The film's energy over that of its crystal and the gases, for the area of its two faces, so it's their mean. The cell takes up 4 HF and gives off 2 H2O, as free molecules at 0 K.", "surface_energy_J_per_m2": {"r²SCAN+rVV10": 0.776, "r²SCAN": 0.577, "PBEsol": 0.595, "LDA": 0.75, "one-shot HSE06": 0.541, "spread_as_percent_of_the_main_value": 30}, "the_compound's_usual_phase": "monoclinic (P2₁/c)", "the_film's_energy_over_that_phase's_crystal_and_the_gases_meV_per_cation": {"r²SCAN+rVV10": 239.5, "r²SCAN": 178.0, "PBEsol": 183.4, "LDA": 231.4, "one-shot HSE06": 166.7}, "coverage": "2.02 × (O replaced by 2 F) per nm²", "energy_of_the_change_from_the_bare_film_eV": {"for": "each (O replaced by 2 F)", "r²SCAN+rVV10": -2.429, "r²SCAN": -2.354, "PBEsol": -2.122, "LDA": -2.371, "one-shot HSE06": -2.164, "methods_agree_on_the_sign": "yes"}}, "r²SCAN+rVV10_stress": {"about": "The film's stress beyond its crystal's, as the mean of its two faces. It's positive where a face would shrink, and x is along the cell's first axis.", "surface_stress_N_per_m": {"xx": 3.93, "yy": 2.24, "xy": -0.73}}, "levels_eV": {"the_top's_vacuum_over_the_bottom's": {"r²SCAN+rVV10": 0.0, "r²SCAN": 0.0, "PBEsol": 0.0, "LDA": 0.0}, "about_the_edges": "Against the vacuum beside each face. The film's own edges are its last filled and first empty levels, wherever in the film they lie. The crystal's edges are those of the bulk, placed by the mean potential at the middle layers' cations, so they leave out surface states and confinement.", "the_film's_own_edges": {"r²SCAN+rVV10": {"top": {"ionisation_energy": 7.84, "electron_affinity": 3.63}, "bottom": {"ionisation_energy": 7.84, "electron_affinity": 3.63}, "gap": 4.21}, "one-shot HSE06": {"top": {"ionisation_energy": 8.58, "electron_affinity": 3.19}, "bottom": {"ionisation_energy": 8.58, "electron_affinity": 3.19}, "gap": 5.39}}, "the_crystal's_edges": {"r²SCAN+rVV10": {"top": {"ionisation_energy": 7.92, "electron_affinity": 3.77}, "bottom": {"ionisation_energy": 7.92, "electron_affinity": 3.78}, "gap": 4.15}, "one-shot HSE06": {"top": {"ionisation_energy": 8.65, "electron_affinity": 3.34}, "bottom": {"ionisation_energy": 8.65, "electron_affinity": 3.34}, "gap": 5.31}}, "change_in_the_crystal's_ionisation_energy_from_the_bare_film_as_the_faces'_mean": {"r²SCAN+rVV10": 0.72, "one-shot HSE06": 0.72, "methods_agree_on_the_sign": "yes"}}, "r²SCAN+rVV10_structure": {"about": "Coordinations are Hoppe's effective ones, with their weighted bond lengths. An anion's charge is Bader's, with its hydrogens'. A face's anions are those down to 1.2 Å under its outer layer of cations.", "space_group_within_0.05_A": "P-1", "its_cut_leaves_two_like_faces": true, "the_crystal": {"coordination": 6.7, "bond_A": 2.143, "bader_charge_e": 2.67, "anions": ["4 O on 3 cations at 2.10 Å, -1.31 e", "4 O on 4 cations at 2.21 Å, -1.36 e"]}, "layers_of_cations_from_the_top": {"coordination": [5.8, 6.7, 6.7, 6.7, 5.8], "bond_A": [2.115, 2.143, 2.143, 2.143, 2.115], "bader_charge_e": [2.68, 2.67, 2.67, 2.67, 2.68]}, "spacings_between_them_A": [2.841, 2.839, 2.839, 2.841], "their_changes_from_the_crystal's_percent": [0.1, 0.0, 0.0, 0.1], "each_face's_anions_and_any_foreign_ones_inside": {"top": ["1 F on 1 cation at 1.93 Å, -0.71 e", "1 F on 2 cations at 2.15 Å, -0.77 e", "1 O on 2 cations at 2.00 Å, -1.24 e", "3 O on 3 cations at 2.17 Å, -1.33 e", "2 O on 4 cations at 2.20 Å, -1.36 e"], "bottom": ["1 F on 1 cation at 1.93 Å, -0.71 e", "1 F on 2 cations at 2.15 Å, -0.77 e", "1 O on 2 cations at 2.00 Å, -1.24 e", "3 O on 3 cations at 2.17 Å, -1.33 e", "2 O on 4 cations at 2.20 Å, -1.36 e"]}, "cell_A": [[7.328, 0.0, 0.0], [-3.15, 6.743, 0.0], [0.0, 0.0, 28.5]], "fractional_positions": {"F": "0.4050 0.6172 0.7552; 0.3064 0.2280 0.7450; 0.2598 0.9180 0.2551; 0.1612 0.5288 0.2448", "O": "0.9773 0.3550 0.7281; 0.5407 0.0193 0.7229; 0.9509 0.8426 0.7187; 0.1863 0.6841 0.6808; 0.5755 0.5085 0.6782; 0.1362 0.1696 0.6670; 0.7882 0.2765 0.6536; 0.6972 0.9035 0.6416; 0.3518 0.0087 0.6317; 0.9014 0.6589 0.6253; 0.3023 0.5012 0.6194; 0.5385 0.3322 0.5812; 0.9399 0.1663 0.5736; 0.4859 0.8199 0.5669; 0.1498 0.9303 0.5567; 0.0505 0.5566 0.5430; 0.7149 0.6662 0.5336; 0.2663 0.3259 0.5251; 0.6633 0.1570 0.5185; 0.9026 0.9889 0.4816; 0.2996 0.8200 0.4750; 0.8509 0.4796 0.4664; 0.5154 0.5893 0.4571; 0.4161 0.2156 0.4433; 0.0799 0.3260 0.4332; 0.6259 0.9795 0.4264; 0.0274 0.8136 0.4189; 0.2635 0.6447 0.3807; 0.6645 0.4871 0.3748; 0.2141 0.1372 0.3684; 0.8685 0.2423 0.3585; 0.7778 0.8694 0.3465; 0.4296 0.9763 0.3331; 0.9903 0.6373 0.3218; 0.3795 0.4619 0.3193; 0.6150 0.3034 0.2813; 0.0253 0.1266 0.2772; 0.5886 0.7910 0.2720", "Zr": "0.2657 0.9873 0.7018; 0.8136 0.0637 0.7018; 0.2817 0.4607 0.7006; 0.8618 0.5420 0.6931; 0.6208 0.6417 0.6062; 0.1886 0.7142 0.6016; 0.6562 0.1178 0.5962; 0.2165 0.1891 0.5946; 0.9872 0.3019 0.5051; 0.5499 0.3730 0.5029; 0.0159 0.7729 0.4972; 0.5787 0.8440 0.4950; 0.3493 0.9568 0.4055; 0.9097 0.0281 0.4038; 0.3772 0.4317 0.3985; 0.9451 0.5042 0.3938; 0.7040 0.6039 0.3069; 0.2841 0.6852 0.2995; 0.7524 0.0822 0.2983; 0.3003 0.1586 0.2983"}}, "run_times": ["a crystal's r²SCAN+rVV10 relaxation in VASP, with steps from PET-MAD (12 atoms): 274 s on 16 vCPUs (AMD EPYC).", "a search of the faces with the learned potential PET-MAD, 5 runs (60 to 62 atoms): 142 to 366 s each on 16 vCPUs (AMD EPYC, Intel Xeon).", "a film's r²SCAN+rVV10 relaxation in VASP, with steps from PET-MAD, 4 runs (60 to 62 atoms): 709 to 1,099 s each on 16 vCPUs (AMD EPYC, Intel Xeon).", "relaxations with the learned potential PET-MAD, 2 runs (60 to 62 atoms): 32 to 36 s each on 8 vCPUs (AMD EPYC).", "a film's single points in VASP, in r²SCAN+rVV10, r²SCAN, PBEsol and the LDA, with Bader's charges by critic2, 2 runs (60 to 62 atoms): 962 to 1,318 s each on 16 vCPUs (AMD EPYC, Intel Xeon).", "a film's one-shot HSE06 single point in VASP, after one in r²SCAN+rVV10, 2 runs (60 to 62 atoms): 1,140 to 1,853 s each on 16 vCPUs (AMD EPYC).", "a crystal's single points in VASP, in r²SCAN+rVV10, r²SCAN, PBEsol and the LDA, with Bader's charges by critic2 (12 atoms): 274 s on 8 vCPUs (AMD EPYC).", "a crystal's one-shot HSE06 single point in VASP, after one in r²SCAN+rVV10, 2 runs (12 atoms): 165 to 197 s each on 8 vCPUs (AMD EPYC, Intel Xeon).", "a crystal's single points in VASP, in r²SCAN+rVV10, r²SCAN, PBEsol and the LDA, with Bader's charges by critic2 (12 atoms): 179 s on 16 vCPUs (AMD EPYC).", "a molecule's r²SCAN+rVV10 relaxation in VASP, and its single points in the other functionals, 2 runs (2 to 3 atoms): 457 to 496 s each on 16 vCPUs (AMD EPYC)."]}